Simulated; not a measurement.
{"material": "amorphous SiO₂/largely crystalline HfO₂ with an oxide layer of 50% Ga and 50% Lu", "family": "dipole layers between amorphous silica and largely crystalline hafnia", "design": {"dopant": "Ga", "codopant": "Lu", "share": 50}, "added_cations_1e14_per_cm2": {"Ga": 3.63, "Lu": 3.63}, "method": "Learned potentials made this structure. NEP89 quenched the two films, and PET-MAD relaxed them, and then, with every mass set to 25 u, melted the middle of the stack at 5000 K, held it at 3200 K for 4.5 ps, cooled it to 1400 K in 9 ps and then to 100 K, and relaxed it. r²SCAN at 500 eV (PAW, Γ point, dipole correction) then relaxed it for up to 12 steps, towards 0.12 eV/Å. Atoms tagged 0 stayed where the potentials put them, and those tagged 2 moved as one body. The undoped stacks' and crystalline oxides' values were calculated beforehand in the DFT code, with the same PAW files. A threshold shift is the vacuum step of a blank, which is the same stack with a layer of HfO₂, less this stack's.", "check_against_measurements": "This method missed its check: for six elements, differences between mean shifts were 0.32 V off, where 0.25 was allowed and predicting no change gives 0.44. That supports a large change's direction, and not its size. The other quantities are unchecked. No measured shift was compared for Ga. No measured shift was compared for Lu.", "limits": "There is no silicon channel, gate metal or fixed charge, and the layer was put at the interface by hand. The potentials have no explicit long-range electrostatics. PET-MAD's energies favour large dipoles more than r²SCAN's do, so it probably exaggerates differences between layers. The slab's free faces can set its gap. The melt's height is fixed by an assumed volume for each oxide, which the added thickness mostly repeats.", "note": "This is one small glass. Its step scatters from glass to glass by 0.6 to 1.2 V, depending on the layer, so only the mean of many is a prediction. A state's shares are as the DFT code divides it among the atoms, and another division would give other shares.", "zero_of_the_shifts": "The blank only adds HfO₂ to HfO₂, which should shift nothing, yet its vacuum step lies 0.26 ± 0.05 V from that of the stack with no layer, for an unknown cause. So the zero of these shifts is unsure by about that much, and those from the blank were mostly more negative than the measured ones.", "threshold_shift_of_all_cells_V": {"mean": 0.022, "standard_error": 0.071, "cells": 127, "mean_from_the_stack_with_no_layer": 0.288}, "r2SCAN": {"vacuum_step_hafnia_less_silica_eV": -2.223, "slab_gap_eV": 3.69, "highest_filled_state_shares": {"O": 0.93, "Si": 0.01, "Hf": 0.03, "Ga": 0.01, "Lu": 0.02}, "lowest_empty_state_shares": {"O": 0.4, "Si": 0.0, "Hf": 0.58, "Ga": 0.01, "Lu": 0.0}, "threshold_shift_V": 0.673, "largest_force_left_eV_per_angstrom": 0.095, "dopants": {"Ga": {"effective_coordination_number": 4.15, "oxygen_bond_angstrom": 1.859, "share_of_its_oxygens_on_Si": 0.25, "share_of_its_oxygens_on_Hf": 0.75}, "Lu": {"effective_coordination_number": 5.16, "oxygen_bond_angstrom": 2.218, "share_of_its_oxygens_on_Si": 0.47, "share_of_its_oxygens_on_Hf": 0.74}}, "Si_O_Si_bridges": 42, "oxygens_on_one_Si": 12, "O_O_bonds": 0}, "structure_from_the_learned_potentials": {"cell_angstrom": [10.5, 10.5, 29.0], "elements": "O O Si O O O O O O O Si O O O Si Si O O Si Si O O Si Si O O Si O Si Si O Si Si Si Si Si O Si Si O Si O Si O O O O O Si O O O O O O Si O O O O O O O Si O O Si O O O O O Hf O O Hf O O O O O Hf Hf Hf O Hf O O O O Hf O O O Hf O O Hf Hf O O O O O O O Hf O O O Hf Hf Hf O O O O O O O O Hf O O O Hf Hf Hf O Hf O Hf O O Hf O O O O Hf Hf Hf O O O O Ga O O Lu O O O Lu Ga O O Ga Lu Ga Lu O O O", "tags": "01011101001011010000100101111100011100000000010100001111011111011111100021121221221111222221221111221121121221112112212122112112122221121122122111111111111111111111", "positions_angstrom": [[8.918, 8.432, 8.466], [3.399, 10.463, 12.315], [9.775, 1.052, 7.233], [7.917, 10.091, 10.245], [9.923, 8.316, 10.788], [5.626, 0.561, 11.104], [4.837, 8.443, 8.064], [10.019, 7.15, 13.14], [6.283, 1.078, 8.68], [0.777, 1.049, 6.645], [4.584, 8.052, 15.524], [5.702, 6.305, 5.636], [0.855, 0.446, 11.282], [5.038, 6.661, 10.075], [7.134, 6.383, 6.508], [1.802, 10.181, 12.351], [3.78, 4.45, 5.381], [2.109, 9.531, 5.52], [1.842, 8.138, 6.362], [5.511, 2.351, 8.034], [2.014, 4.014, 15.062], [2.535, 3.349, 7.335], [4.111, 5.93, 6.032], [8.718, 3.429, 10.537], [6.579, 3.515, 7.812], [3.373, 8.791, 16.32], [0.446, 1.473, 10.061], [1.019, 6.176, 11.187], [0.378, 7.518, 11.819], [8.532, 8.6, 10.024], [4.159, 5.885, 7.656], [8.142, 3.76, 7.534], [2.794, 3.078, 8.904], [0.372, 0.802, 14.82], [2.12, 4.969, 11.38], [0.897, 3.761, 13.906], [8.94, 2.442, 6.933], [2.239, 0.499, 6.218], [9.228, 8.556, 6.876], [8.087, 7.658, 6.106], [5.133, 6.892, 8.499], [8.111, 5.044, 6.509], [3.501, 2.99, 6.07], [4.367, 2.756, 9.103], [4.866, 2.257, 6.56], [10.174, 2.708, 10.725], [2.849, 6.98, 5.713], [8.505, 4.531, 11.639], [3.508, 9.333, 8.394], [3.264, 0.193, 7.5], [6.653, 6.576, 8.05], [2.259, 8.384, 7.931], [7.438, 7.564, 10.644], [1.53, 3.827, 12.432], [3.425, 5.574, 12.036], [4.505, 9.936, 11.266], [0.204, 7.961, 6.418], [2.377, 4.299, 9.908], [7.611, 2.223, 10.636], [4.196, 6.867, 14.542], [5.222, 8.59, 11.776], [0.12, 2.336, 14.341], [8.663, 4.085, 9.045], [6.916, 0.86, 10.174], [3.584, 9.697, 9.944], [10.129, 4.716, 14.128], [5.974, 7.239, 11.28], [1.86, 1.845, 9.38], [0.69, 8.315, 15.867], [9.102, 10.183, 6.624], [2.8, 1.732, 5.288], [9.939, 0.973, 8.852], [10.146, 8.038, 23.286], [4.755, 2.694, 19.722], [0.254, 4.488, 17.423], [6.646, 2.79, 23.288], [6.686, 1.231, 13.858], [1.399, 4.084, 23.66], [3.146, 1.315, 21.898], [5.263, 9.424, 14.888], [10.144, 9.29, 21.702], [3.146, 2.789, 23.286], [7.203, 9.959, 14.618], [3.122, 9.332, 19.581], [8.36, 0.006, 20.063], [9.532, 8.134, 14.894], [8.396, 1.644, 23.712], [3.146, 6.566, 21.9], [6.647, 6.565, 21.9], [8.395, 9.333, 23.66], [8.396, 5.453, 22.187], [8.472, 4.779, 19.902], [10.147, 6.568, 21.896], [1.395, 1.642, 23.71], [6.184, 2.73, 14.951], [4.858, 3.825, 14.078], [1.428, 8.412, 19.024], [10.353, 4.081, 19.396], [3.146, 8.039, 23.287], [4.896, 1.643, 23.712], [1.4, 0.108, 20.107], [3.15, 0.414, 18.107], [10.146, 1.316, 21.9], [1.204, 0.937, 16.262], [7.822, 8.485, 13.6], [4.897, 6.893, 23.712], [4.504, 6.266, 18.046], [6.645, 9.288, 21.704], [10.145, 4.04, 21.706], [7.823, 8.087, 19.373], [8.301, 0.993, 17.898], [5.117, 1.276, 18.348], [6.648, 8.038, 23.287], [9.853, 7.25, 18.238], [9.777, 2.22, 18.653], [4.892, 4.084, 23.661], [8.393, 4.085, 23.662], [6.429, 5.384, 18.023], [6.646, 1.316, 21.9], [6.945, 2.396, 18.612], [8.398, 6.892, 23.712], [4.896, 0.203, 22.187], [1.449, 5.167, 20.057], [4.92, 1.648, 16.352], [3.146, 4.039, 21.702], [3.138, 3.88, 19.676], [6.56, 4.105, 19.551], [1.395, 0.203, 22.185], [4.316, 7.838, 19.188], [4.896, 5.453, 22.188], [4.895, 9.333, 23.66], [8.395, 0.204, 22.187], [6.646, 4.038, 21.704], [8.114, 2.036, 16.227], [9.789, 8.835, 19.53], [1.394, 9.334, 23.658], [5.557, 7.374, 16.686], [8.06, 9.024, 16.234], [3.146, 9.288, 21.703], [10.146, 2.789, 23.288], [1.025, 1.018, 18.368], [1.395, 5.454, 22.188], [1.395, 6.893, 23.712], [6.553, 10.382, 18.06], [4.79, 5.277, 19.998], [1.603, 2.729, 19.236], [4.581, 5.481, 13.408], [9.6, 10.359, 14.617], [8.773, 6.402, 15.664], [3.318, 0.221, 15.698], [1.516, 8.601, 12.278], [4.974, 10.397, 20.04], [1.638, 0.212, 13.926], [8.23, 5.704, 13.265], [2.01, 4.717, 16.706], [6.148, 6.196, 12.511], [7.446, 4.264, 14.716], [1.048, 7.532, 17.429], [7.724, 7.182, 17.376], [6.719, 9.497, 19.784], [9.172, 4.019, 15.848], [2.496, 6.416, 17.233], [3.553, 4.303, 17.743], [9.965, 10.201, 18.066]]}, "structure_after_r2SCAN": {"cell_angstrom": [10.5, 10.5, 29.0], "elements": "O O Si O O O O O O O Si O O O Si Si O O Si Si O O Si Si O O Si O Si Si O Si Si Si Si Si O Si Si O Si O Si O O O O O Si O O O O O O Si O O O O O O O Si O O Si O O O O O Hf O O Hf O O O O O Hf Hf Hf O Hf O O O O Hf O O O Hf O O Hf Hf O O O O O O O Hf O O O Hf Hf Hf O O O O O O O O Hf O O O Hf Hf Hf O Hf O Hf O O Hf O O O O Hf Hf Hf O O O O Ga O O Lu O O O Lu Ga O O Ga Lu Ga Lu O O O", "tags": "01011101001011010000100101111100011100000000010100001111011111011111100021121221221111222221221111221121121221112112212122112112122221121122122111111111111111111111", "positions_angstrom": [[8.918, 8.432, 8.466], [3.34, 10.507, 12.317], [9.775, 1.052, 7.233], [7.869, 10.096, 10.238], [9.893, 8.383, 10.777], [5.576, 0.601, 11.092], [4.837, 8.443, 8.064], [9.95, 7.236, 13.106], [6.283, 1.078, 8.68], [0.777, 1.049, 6.645], [4.391, 8.178, 15.434], [5.702, 6.305, 5.636], [0.803, 0.447, 11.248], [5.014, 6.679, 10.072], [7.134, 6.383, 6.508], [1.746, 10.2, 12.312], [3.78, 4.45, 5.381], [2.109, 9.531, 5.52], [1.842, 8.138, 6.362], [5.511, 2.351, 8.034], [1.868, 4.008, 15.008], [2.535, 3.349, 7.335], [4.111, 5.93, 6.032], [8.695, 3.432, 10.531], [6.579, 3.515, 7.812], [3.179, 8.921, 16.222], [0.43, 1.499, 10.046], [0.932, 6.214, 11.133], [0.334, 7.561, 11.791], [8.5, 8.619, 10.012], [4.159, 5.885, 7.656], [8.142, 3.76, 7.534], [2.794, 3.078, 8.904], [0.194, 0.884, 14.696], [2.05, 5.018, 11.314], [0.779, 3.823, 13.814], [8.94, 2.442, 6.933], [2.239, 0.499, 6.218], [9.228, 8.556, 6.876], [8.087, 7.658, 6.106], [5.133, 6.892, 8.499], [8.111, 5.044, 6.509], [3.501, 2.99, 6.07], [4.367, 2.756, 9.103], [4.866, 2.257, 6.56], [10.154, 2.725, 10.724], [2.849, 6.98, 5.713], [8.45, 4.544, 11.62], [3.508, 9.333, 8.394], [3.264, 0.193, 7.5], [6.653, 6.576, 8.05], [2.259, 8.384, 7.931], [7.416, 7.573, 10.652], [1.459, 3.886, 12.369], [3.33, 5.669, 11.97], [4.453, 9.981, 11.261], [0.204, 7.961, 6.418], [2.35, 4.325, 9.868], [7.598, 2.223, 10.644], [4.004, 6.966, 14.483], [5.175, 8.636, 11.762], [-0.047, 2.404, 14.173], [8.663, 4.085, 9.045], [6.884, 0.873, 10.178], [3.545, 9.711, 9.942], [10.045, 4.811, 14.068], [5.931, 7.292, 11.265], [1.86, 1.855, 9.396], [0.487, 8.466, 15.82], [9.102, 10.183, 6.624], [2.8, 1.732, 5.288], [9.939, 0.973, 8.852], [9.875, 8.172, 23.152], [4.493, 2.829, 19.614], [0.065, 4.655, 17.313], [6.375, 2.924, 23.155], [6.47, 1.316, 13.754], [1.128, 4.218, 23.526], [2.875, 1.449, 21.765], [5.092, 9.52, 14.785], [9.873, 9.424, 21.569], [2.875, 2.923, 23.153], [7.031, 10.04, 14.489], [2.864, 9.475, 19.442], [8.096, 0.152, 19.939], [9.362, 8.237, 14.809], [8.125, 1.779, 23.579], [2.875, 6.7, 21.767], [6.376, 6.699, 21.766], [8.123, 9.468, 23.527], [8.125, 5.587, 22.054], [8.208, 4.896, 19.773], [9.876, 6.702, 21.763], [1.124, 1.777, 23.577], [6.027, 2.818, 14.849], [4.694, 3.948, 14.045], [1.179, 8.526, 18.937], [10.104, 4.233, 19.257], [2.875, 8.173, 23.154], [4.625, 1.777, 23.578], [1.122, 0.238, 19.972], [2.902, 0.556, 17.982], [9.874, 1.45, 21.766], [0.972, 1.064, 16.151], [7.685, 8.565, 13.492], [4.626, 7.027, 23.579], [4.269, 6.414, 17.934], [6.374, 9.423, 21.57], [9.874, 4.174, 21.572], [7.574, 8.234, 19.235], [8.052, 1.104, 17.776], [4.872, 1.422, 18.228], [6.376, 8.172, 23.154], [9.612, 7.357, 18.165], [9.527, 2.392, 18.449], [4.621, 4.218, 23.527], [8.121, 4.219, 23.529], [6.185, 5.496, 17.9], [6.375, 1.45, 21.767], [6.691, 2.528, 18.473], [8.127, 7.027, 23.579], [4.625, 0.337, 22.054], [1.194, 5.312, 19.932], [4.719, 1.777, 16.242], [2.875, 4.173, 21.569], [2.876, 4.017, 19.544], [6.296, 4.226, 19.419], [1.124, 0.337, 22.051], [4.057, 7.981, 19.078], [4.625, 5.587, 22.054], [4.624, 9.467, 23.527], [8.124, 0.338, 22.054], [6.375, 4.172, 21.571], [7.898, 2.105, 16.095], [9.548, 8.976, 19.412], [1.123, 9.468, 23.525], [5.352, 7.522, 16.614], [7.85, 9.126, 16.128], [2.875, 9.422, 21.57], [9.875, 2.923, 23.155], [0.771, 1.169, 18.236], [1.124, 5.588, 22.054], [1.124, 7.027, 23.579], [6.29, 10.514, 17.934], [4.527, 5.419, 19.874], [1.329, 2.859, 19.166], [4.454, 5.593, 13.355], [9.418, 10.454, 14.5], [8.608, 6.496, 15.56], [3.133, 0.348, 15.59], [1.498, 8.616, 12.25], [4.714, 10.54, 19.921], [1.49, 0.268, 13.859], [8.138, 5.795, 13.181], [1.819, 4.837, 16.585], [6.055, 6.255, 12.505], [7.333, 4.322, 14.595], [0.807, 7.623, 17.354], [7.518, 7.265, 17.251], [6.452, 9.625, 19.642], [9.031, 4.057, 15.733], [2.279, 6.539, 17.132], [3.342, 4.414, 17.628], [9.721, 10.341, 17.955]]}, "run_times": ["melt and quench of 2 cells with the learned potential PET-MAD, 64 runs (164 atoms): 2,019 to 6,539 s each on 4 vCPUs (AMD EPYC, Intel Xeon).", "r²SCAN relaxation, 128 runs (164 atoms): 152 to 1,283 s each on 16 vCPUs (AMD EPYC, Intel Xeon).", "HSE06 single point, 3 runs (164 atoms): 629 to 732 s each on 16 vCPUs (AMD EPYC)."]}